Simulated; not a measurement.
{"formula": "CrSiSe3", "space_group": "R-3", "property": "infrared spectrum", "method": {"name": "r²SCAN+rVV10, from the harmonic vibrations at Γ and the Born charges, with those charges from Berry phases, and with the electronic permittivity in PBEsol+U (U = 2.8 eV on Cr)", "program": "dft", "known_error": "In our tests of r²SCAN on 200 measured infrared and Raman lines of 41 crystals, half of the frequencies were within 1.6% and nine in ten within 7%, soft ones worst, but no intensity was compared with a measurement; none of those tests was on a magnet."}, "notes": ["By symmetry, the optical modes are 5Ag + 5Eg, seen in Raman spectra alone; and 4Au + 4Eu, seen in infrared spectra alone.", "Only a few kinds of bond are examined in naming a mode's motion, so it may also stretch others.", "The lines are at their harmonic, transverse frequencies. Stability away from Γ wasn't calculated. Intensities are areas, averaged over directions and for a mole of the formula as it's written. A relative one has the largest as 100, and is null where symmetry forbids the line. Brackets give the direction of the field that is absorbed. Only the main shares of the kinetic energy are given.", "The remaining notes are on the crystal's structure and ground state.", "Without a U, the gap in r²SCAN+rVV10 of a compound with moments on an open d shell can be several times too narrow.", "r²SCAN+rVV10 can choose the wrong magnetic order, or give one to a crystal that really has none."], "caution": "Some of these results are doubtful; see the notes after them.", "values": {"infrared_active_lines": 8, "strongest_line_cm-1": 430, "its_intensity_km_per_mol": 539, "total_intensity_km_per_mol": 830, "highest_polar_longitudinal_frequency_cm-1": 442, "lines": [{"frequency_cm-1": 115, "symmetry": "Ag", "relative_intensity": null, "raman_active": true, "kinetic_energy": "Se 80%, Cr 20%", "motion": "turns Si₂Se₆ groups"}, {"frequency_cm-1": 118, "symmetry": "Eg", "relative_intensity": null, "raman_active": true, "kinetic_energy": "Se 88%", "motion": "turns Si₂Se₆ groups"}, {"frequency_cm-1": 123, "symmetry": "Eu (⊥ c)", "relative_intensity": 7, "raman_active": false, "kinetic_energy": "Se 92%", "motion": "bends Si₂Se₆ groups"}, {"frequency_cm-1": 125, "symmetry": "Eg", "relative_intensity": null, "raman_active": true, "kinetic_energy": "Se 85%", "motion": "bends Si₂Se₆ groups"}, {"frequency_cm-1": 136, "symmetry": "Au (∥ c)", "relative_intensity": 0, "raman_active": false, "kinetic_energy": "Se 54%, Si 38%", "motion": "bends Si₂Se₆ groups"}, {"frequency_cm-1": 160, "symmetry": "Eu (⊥ c)", "relative_intensity": 0, "raman_active": false, "kinetic_energy": "Se 93%", "motion": "bends Si₂Se₆ groups"}, {"frequency_cm-1": 160, "symmetry": "Au (∥ c)", "relative_intensity": 0, "raman_active": false, "kinetic_energy": "Se 100%", "motion": "bends Si₂Se₆ groups"}, {"frequency_cm-1": 164, "symmetry": "Ag", "relative_intensity": null, "raman_active": true, "kinetic_energy": "Se 100%", "motion": "bends Si₂Se₆ groups"}, {"frequency_cm-1": 167, "symmetry": "Eg", "relative_intensity": null, "raman_active": true, "kinetic_energy": "Se 91%", "motion": "bends Si₂Se₆ groups"}, {"frequency_cm-1": 214, "symmetry": "Ag", "relative_intensity": null, "raman_active": true, "kinetic_energy": "Se 99%", "motion": "stretches Si–Se symmetrically"}, {"frequency_cm-1": 230, "symmetry": "Ag", "relative_intensity": null, "raman_active": true, "kinetic_energy": "Cr 80%, Se 20%", "motion": "stretches Cr–Se"}, {"frequency_cm-1": 230, "symmetry": "Eg", "relative_intensity": null, "raman_active": true, "kinetic_energy": "Cr 81%, Se 19%", "motion": "stretches Cr–Se"}, {"frequency_cm-1": 245, "symmetry": "Eu (⊥ c)", "relative_intensity": 43, "raman_active": false, "kinetic_energy": "Cr 79%, Se 21%", "motion": "stretches Cr–Se"}, {"frequency_cm-1": 252, "symmetry": "Au (∥ c)", "relative_intensity": 0, "raman_active": false, "kinetic_energy": "Se 44%, Si 29%, Cr 27%", "motion": "stretches Si–Se symmetrically"}, {"frequency_cm-1": 303, "symmetry": "Au (∥ c)", "relative_intensity": 3, "raman_active": false, "kinetic_energy": "Cr 49%, Se 28%, Si 23%", "motion": "stretches Cr–Se"}, {"frequency_cm-1": 414, "symmetry": "Eg", "relative_intensity": null, "raman_active": true, "kinetic_energy": "Si 82%, Se 17%", "motion": "stretches Si–Se antisymmetrically"}, {"frequency_cm-1": 430, "symmetry": "Eu (⊥ c)", "relative_intensity": 100, "raman_active": false, "kinetic_energy": "Si 81%, Se 19%", "motion": "stretches Si–Se antisymmetrically"}, {"frequency_cm-1": 576, "symmetry": "Ag", "relative_intensity": null, "raman_active": true, "kinetic_energy": "Si 99%", "motion": "stretches Si–Si"}]}, "structure": {"cell": {"a": 6.215, "c": 19.743}, "sites": [["Cr", "6c", 0, 0, 0.1663], ["Si", "6c", 0, 0, 0.4434], ["Se", "18f", 0.0014, 0.3588, 0.4171]], "relaxed_in": "r²SCAN+rVV10", "starting_structure": "a calculated one, made by putting other elements into a structure from the Materials Project or the Crystallography Open Database and relaxing it with the learned potential PET-OMat"}, "ground_state": {"method": "r²SCAN+rVV10", "program": "dft", "energy_above_hull_meV_per_atom": 0, "magnetic_order": "antiferromagnetic"}, "notes_on_the_results": {"notes": ["Those differ slightly, which adds to the error of any difference between the runs, and can by itself fail a check.", "HSE06 gave no electronic permittivity. The response to a field didn't converge with the k-points of our usual mesh, and no finer one was run. So PBEsol stood in for HSE06, with a U of 2.8 eV on Cr. In our tests PBEsol+U's value was 8 to 34% above HSE06's in seven magnets, and 81% in one with a narrow gap, so it doesn't compare well with another crystal's in HSE06.", "The Born charges, as means over directions and each element's atoms, are 1.53 for Cr, 1.90 for Si and −1.14 for Se. A line's dipole needn't follow from the mean Born charges, since their principal values run from 0.62 to 1.98 for Cr, from 0.46 to 2.62 for Si and from −1.72 to −0.27 for Se."]}, "run_times": {"this_property": ["r²SCAN+rVV10 finite-difference Γ-point phonons with their ground state (10 atoms, 81 k-points, spin-polarised): 2.9 min on 16 vCPUs (AMD EPYC).", "r²SCAN+rVV10 single point with Berry-phase polarisation, 11 runs (10 atoms, 5×5×5 k-mesh, spin-polarised): 6 to 24 s each on 16 vCPUs (AMD EPYC), summing to 3.6 min.", "HSE06 single point (10 atoms, 25 k-points, spin-polarised): 23 s on 16 vCPUs (AMD EPYC).", "HSE06 DFPT permittivity and Born charges with their ground state (10 atoms, 25 k-points, spin-polarised): 14 min on 32 vCPUs (AMD EPYC).", "PBEsol+U single point, 2 runs (10 atoms, spin-polarised): 11 s (50 k-points) and 31 s (196 k-points) on 4 vCPUs (AMD EPYC).", "PBEsol+U single point with band energies (10 atoms, 196 k-points, bands at 64 k-points, spin-polarised): 16 s on 16 vCPUs (AMD EPYC).", "PBEsol+U single point with band energies, 2 runs (10 atoms, 196 k-points, spin-polarised): 31 s (bands at 30 k-points) and 32 s (bands at 19 k-points) on 4 vCPUs (AMD EPYC).", "PBEsol+U DFPT permittivity and Born charges with their ground state (10 atoms, 25 k-points, spin-polarised): 2.6 min on 4 vCPUs (AMD EPYC).", "PBEsol+U DFPT permittivity and Born charges with their ground state (10 atoms, 100 k-points, further k-points of its own for the field's response, spin-polarised): 47 s on 16 vCPUs (AMD EPYC).", "Together these used 10 vCPU-hours."]}}